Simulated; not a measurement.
{"film": "amorphous In–Ga–Zn oxide (In:Ga:Zn = 1:1:4)", "defect": "one added H", "method": "Plane-wave PAW DFT in VASP 6.6.1, with the potentials In_d, Ga_d_GW, Zn, O and H, at 450 eV, in a periodic amorphous cell of about 72 metal atoms, made self-consistent at the one k-point (¼, ¼, ¼). Each run begins with a rough one in PBEsol, which in a charged cell gives a BRMIX warning, as it starts from neutral atoms. Every run is a single point at a structure that r²SCAN relaxed in our DFT code, in a cell that a learned potential had quenched. A defect's structure is a minimum from a search about one site. It needn't be the lowest there, nor its charge the stable one. The cell has one defect for about 100 O, and a uniform background cancels any charge. Its O are matched to the perfect film's by the least movement, which also names any vacant site, and a distance from the defect is from the nearest of that site and its H. r²SCAN and LAK are meta-GGAs, and HSE06 is a screened hybrid. A shift is a core electron's binding energy, as XPS sees it, less its element's mean in the perfect cell. An initial-state shift has no hole, and is that of the depth of r²SCAN's 1s level, for the metals too. A shift with the hole comes from the cost in total energy of taking an electron from one atom's O 1s, In 3d, Ga 2p or Zn 2p shell and out of the cell, while the valence electrons relax, without spin, and the atoms and the other core electrons are held. That cost less the 1s level's depth is set against its mean over eight O, or two atoms of that metal, drawn at random from the perfect cell, and the difference is added to the initial-state shift. A defect's cell is aligned with the perfect one on the levels of the half of the atoms that lie furthest from the defect. The atoms described are any hydroxyl's O, the nearest metal to any H on metal and, where electrons are trapped, the nearby metal or pair of metals whose spheres gain most s electrons in r²SCAN. Beside an H, those must also match the metals that hold the electrons in our DFT code. If that leaves no O or no metal, the most changed one is added, which is that within 4 Å whose 1s level the defect moves most, up or down. In, Ga and Zn count as bonded to O within 2.65, 2.35 and 2.5 Å, and to H within 2.45, 2.2 and 2.25, and H to O within 1.3.", "film's_making": "The film is modelled by 6 cubic, periodic and stoichiometric cells of 156 atoms, with no surface and no hydrogen of their own. A learned potential cooled each from a melt, at 10 K/ps from 1,900 to 700 K, at no pressure. 2 more of this film's cells were dropped for beginning to crystallise. r²SCAN relaxed the cells to zero pressure, though a cube keeps a shear stress of about 1 GPa, and aged them: it put a vacancy (neutral, and +2) or a proton at each O, or a hydride beside each metal atom, relaxed, undid that and relaxed again, and kept any form that was over 0.04 eV lower with no O–O or metal–metal bond. A wider search can still find lower ones. A sputtered or ALD film isn't made so, and its structure may differ.", "known_errors": "An initial-state shift can have the wrong sign beside a defect: in our first 450 or so defects, r²SCAN's hole added 0.4 to 1.0 eV at a hydroxyl, and took 0.3 to 1.0 eV from a metal with trapped electrons, 0.2 ± 0.1 from a hydride's metal and 0.1 ± 0.2 from an O beside a vacancy. Beside a charged defect that was alone, with no free carriers, the shifts would be roughly 0.2 eV higher for each positive charge and lower for each negative one, which can be 100% of them, and that isn't added. The few drawn atoms leave the zero of the shifts with a hole unsure by about 0.04 eV, or 8% of a shift of 0.5 eV. In five defects' cells, a cutoff of 600 eV or four k-points moved r²SCAN's shifts by at most 0.01 eV, or 2% of their mean size. Between gases, such shifts were within about 5% of those of PySCF with all electrons, though each metal had only two or three gases. No larger cell was tried, and no second code has repeated a film.", "lab_check": "Against hydroxyls' measured O 1s shifts in eight crystalline hydroxides and oxyhydroxides, r²SCAN's were 14% (0.16 eV) off on average, mostly too small, which passes our bar of 25%. LAK's and HSE06's were 12% off. In amorphous InGaZnO₄, ZnGa₂O₄ and ZnAl₂O₄, seven separations of O 1s from a metal's line, less the same in that metal's own oxide, were 92% (0.23 eV) off in r²SCAN, which misses that bar, though the sources themselves scatter by 0.1 to 0.3 eV. The shifts of metal–metal bonds in GaSe and InSe had the right sign and were 33% too small, but are too few for a test. No shift at a vacancy or a hydride was checked.", "series": "XPS shifts: added H atoms in amorphous In–Ga–Zn oxide (In:Ga:Zn = 1:1:4)", "cell": {"name": "cell 4, site 118", "atoms_with_no_defect": "In12 Ga12 Zn48 O84", "side_Å": 12.52, "film's_density_g/cm³": 5.7}, "charge": "−1", "hydrogen_is": "a hydroxyl", "atoms_within_4_Å_of_the_defect_or_described_below,_by_their_numbers_in_this_cell,_xyz_in_Å": "H 156: 0.00 0.00 0.00; O 127: -0.04 0.56 0.79; O 88: 0.19 -1.89 -1.40; Zn 37: -1.94 1.15 0.70; Zn 29: 1.26 -0.42 2.00; O 84: -2.34 -0.24 -0.64; O 113: 2.74 0.67 1.08; Ga 18: 1.47 -1.14 -2.48; O 142: 2.16 -2.06 1.30; O 118: 1.18 0.56 -3.08; In 4: -1.83 -1.65 -2.27; Ga 23: -3.02 -1.62 0.37; In 6: 2.20 2.63 0.47; O 116: -0.14 -0.70 3.51; O 106: -1.38 2.68 -2.02; O 130: -2.53 0.98 2.50; Zn 34: -0.48 1.48 -3.35; In 3: -0.05 3.70 -0.73; O 102: 3.12 -1.19 -1.75; Ga 22: 0.83 -3.64 -1.07; O 97: -2.42 -3.03 -0.72; O 126: -2.51 -2.31 2.02; In 9: 3.89 -0.85 0.14", "about_this_form": ["Its H is bonded as at charge +1, and metals nearby trap the two further electrons. Except in Ga-rich films with no In, such forms nearly always lie over their site's form at +1 in HSE06, even with the Fermi level at the conduction edge."], "atoms": [{"line": "O 1s of atom 127", "is": "a hydroxyl's O", "neighbours_(and_how_many_O_each_metal_has)": "Zn at 1.99 Å (4 O), Zn at 2.03 Å (5 O); H at 0.969 Å", "from_the_defect_Å": 0.97, "in_the_perfect_film": "Zn at 1.96 Å (4 O), In at 2.07 Å (5 O), In at 2.08 Å (5 O)", "moved_from_there_Å": 1.89, "initial-state_shift_in_r²SCAN_eV": -0.21, "of_which_the_change_from_the_perfect_film_eV": 0.04, "shift_with_the_hole_eV": {"r²SCAN": 0.59, "LAK": 0.7, "HSE06": 0.58}}, {"line": "In 3d of atom 6", "is": "a metal with a share of the trapped electrons", "neighbours": "O at 2.13, 2.13 and 2.14 Å; nearest metal In at 2.76 Å", "from_the_defect_Å": 3.46, "in_the_perfect_film": "O at 2.08, 2.13, 2.13, 2.17 and 2.37 Å; nearest metal Zn at 3.03 Å", "moved_from_there_Å": 0.32, "s_electrons_gained_in_r²SCAN": 0.14, "initial-state_shift_in_r²SCAN_eV": 0.24, "of_which_the_change_from_the_perfect_film_eV": 0.1, "shift_with_the_hole_eV": {"r²SCAN": -0.25, "LAK": -0.29, "HSE06": -0.27}}, {"line": "In 3d of atom 3", "is": "a metal with a share of the trapped electrons", "neighbours": "O at 2.08, 2.11 and 2.12 Å; nearest metal In at 2.76 Å", "from_the_defect_Å": 3.77, "in_the_perfect_film": "O at 2.06, 2.07, 2.08, 2.08 and 2.53 Å; nearest metal Zn at 3.00 Å", "moved_from_there_Å": 0.69, "s_electrons_gained_in_r²SCAN": 0.11, "initial-state_shift_in_r²SCAN_eV": 0.11, "of_which_the_change_from_the_perfect_film_eV": 0.47, "shift_with_the_hole_eV": {"r²SCAN": -0.35, "LAK": -0.41, "HSE06": -0.35}}], "other_atoms_within_4_Å": {"columns": "the atom (and its neighbours), its distance from the defect in Å, its initial-state shift in r²SCAN, and the change in that from the perfect film, in eV", "rows": ["O 88 (InGa2) 2.36 0.09 0.20", "Zn 37 (4 O) 2.36 -0.30 -0.11", "Zn 29 (5 O, was 4 O) 2.40 -0.24 -0.54", "O 84 (InGaZn) 2.44 -0.52 -0.08", "O 113 (In2Zn2) 3.02 -0.35 -0.27", "Ga 18 (4 O) 3.10 -0.46 0.07", "O 142 (InGaZn) 3.25 -0.34 -0.18", "O 118 (GaZn2) 3.34 -0.14 0.13", "In 4 (6 O) 3.35 0.06 0.03", "Ga 23 (4 O) 3.44 0.13 0.05", "O 116 (InGaZn2) 3.58 0.46 -0.29", "O 106 (InZn3) 3.62 -0.09 0.21", "O 130 (InZn2) 3.69 -0.71 -0.16", "Zn 34 (4 O) 3.69 -0.29 0.13", "O 102 (InGaZn) 3.78 -0.39 -0.03", "Ga 22 (4 O) 3.88 -0.13 0.10", "O 97 (In2GaZn) 3.94 -0.17 0.02", "O 126 (InGaZn2) 3.96 0.80 0.06", "In 9 (6 O) 3.98 -0.09 -0.18"]}, "initial-state_shifts_in_r²SCAN_of_the_cell's_83_O_other_than_a_hydroxyl's": {"mean_change_from_the_perfect_film_of_the_11_within_4_Å_eV": -0.03, "greatest_eV": {"here": 1.4, "at_the_same_sites_in_the_perfect_film": 1.41}, "number_over_+0.8_eV": {"here": 2, "at_the_same_sites_in_the_perfect_film": 3}}, "rough_addition_to_the_shifts_beside_the_defect_if_it_were_alone,_with_no_background_or_free_carriers,_as_a_point_charge_in_the_film's_calculated_static_permittivity_eV": -0.23, "mean_seconds_for_one_hole_on_16_vCPUs,_with_the_last_two_starting_from_r²SCAN's_orbitals": {"the start in PBEsol": 270, "r²SCAN": 435, "LAK": 515, "HSE06": 2882}, "run_times": ["r²SCAN ground state, with core levels and field gradients, in VASP, 2 runs (156 to 157 atoms): 512 to 666 s each on 16 vCPUs (AMD EPYC).", "single points with a core hole in r²SCAN, then LAK, then HSE06, in VASP, 3 runs (157 atoms): 3,971 to 4,298 s each on 16 vCPUs (AMD EPYC).", "LAK ground state, with core levels and field gradients, in VASP (157 atoms): 596 s on 16 vCPUs (Intel Xeon).", "HSE06 ground state, with core levels and field gradients, in VASP (157 atoms): 2,634 s on 16 vCPUs (Intel Xeon)."]}